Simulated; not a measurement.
{"capacitor": "A film of wurtzite Al₀.₈₆B₀.₁₄N (0001), 8 cation planes thick, at the polar bulk's lattice, between Mo-ended MoN(0001) electrodes", "model": "It's a periodic stack at 0 K, which starts as one domain with abrupt, coherent interfaces, though the search may move their outermost anions. One slab of the electrode joins the film's top to the next image's bottom, which shorts the capacitor. The cell's area is 55.8 Å², each plane has 7 of the film's cations, and the electrodes are strained onto it. The alloy is one ordered arrangement, with the same composition in every layer, and its rarer cations in zigzag chains of neighbours across the film, so its gap can differ from a random alloy's. Unless a change is named, the film starts stoichiometric, in whole bilayers. Polarisation is counted from the flat, layered form's, so it points to the metal-polar face.", "method": "Plane-wave PAW DFT in VASP 6.6.1 at 520 eV, with 4 irreducible k-points, Gaussian smearing of 0.15 eV and no spin. For each face the learned potential PET-MAD proposed structures, from a basin-hopping search of the registry and the outermost atoms' places, at one orientation of the electrode. Where it found several low ones, they were ranked by three DFT steps each, in a film of 6 cation planes whose middle was held as in the bulk. The whole stack's atoms and its third cell vector were then relaxed in r²SCAN+rVV10, with PET-MAD proposing the steps. Every other method is a single point on that structure. A barrier is the distance from the Fermi level to the film's band edge, extrapolated to its outermost cations along the straight line of the electrostatic potential at its middle's atoms, whose slope is the field. In a polar (001) fluorite that line is fitted with a tail from each face, which falls to 31% a plane, so its field is the one that the middle would have without the faces' distortions. r²SCAN+rVV10's edges are those of a crystal that repeats the film's middle, on a Γ-centred mesh and without spin–orbit coupling. Each other method's edges are those, moved by its difference from r²SCAN+rVV10 in the bulk. r²SCAN+rVV10, PBEsol, LDA and RPBE, whose gaps are too small, are each self-consistent in the whole stack, as is TASK, whose gap is wider. The values with HSE06's edges keep r²SCAN+rVV10's potential and Fermi level in the stack. The polarisation is the Berry phase of the crystal that repeats the middle, and the displacement field adds the electrons' response to the film's field, by PBEsol's optical permittivity. A layer's offset is null where it lacks a fifth or more of the bulk's anions. A contact is a pair within 1.2 times the sum of its covalent radii, and isn't a bond where anions lie between two metals.", "known_errors": "These ideal interfaces miss our marks against measured ones, which are rough, oxidised and full of defects. Our 52 barriers with HSE06's edges are a mean of 0.6 eV (28%) off, counting three that we couldn't calculate as wholly wrong, and their changes between electrodes 0.47 eV (94%), with 71% of signs right. In GaN the Fermi level always came out too near the valence band, by up to 1.2 eV. In our own tests, HSE06 in the whole stack differed from its edges alone by a mean of 0.15 eV, and by up to 0.7 (25%). An electrode twice as thick moved two stacks' barriers by up to 0.07 eV (3%), and Quantum ESPRESSO matched VASP's PBEsol barriers to a mean of 0.01 eV (under 1%). The barriers' changes on switching also miss our mark. Eight are a mean of 0.7 eV (130%) from measured ones, which is worse than guessing no change. SrRuO₃'s screening length on BaTiO₃ is 2.1 and 3.4 times two measured ones. An electrode twice as thick moved two stacks' changes by 0.05 eV (14 and 10%). Faces of nearly the same energy can have very different barriers, and the search can miss a lower one. Between HfO₂, Hf₀.₅Zr₀.₅O₂ and ZrO₂ on one electrode, beyond the usual shift between those films, 30% of the barriers differed by over 0.25 eV (14% of their mean), and the worst by 2.5 eV, which can reverse the change on switching. So such a difference may come from the face that was found, and not from the film or electrode.", "numerical_checks": "The relaxation took 5 DFT points, and left a largest force of 0.014 eV/Å. A single point with spin kept some moments, but changed the energy by under 0.005 eV a cell, which is too little to tell whether the stack is magnetic. A finer k-mesh moves PBEsol's barriers by up to 0.010 eV (0.2% of its gap), and the voltage across the film from 0.179 to 0.193 V (by 8%).", "doubts": ["The electrode is strained by up to 6.4%.", "Some of these results are doubtful; see the notes after them."], "the_film's_bulk": {"lattice": "stress-free", "atoms_in_its_cell": 28, "that_cell's_r²SCAN+rVV10_edges_A": [8.015, 8.035, 4.827], "angles_deg": [90.0, 90.0, 120.0], "gaps_eV": {"r²SCAN+rVV10": 5.15, "PBEsol": 4.47, "LDA": 4.57, "RPBE": 4.58, "TASK": 6.17, "HSE06": 5.92}, "the_polar_phase's_r²SCAN+rVV10_polarisation_across_the_film_uC_per_cm2": 138.1, "its_PBEsol_optical_permittivity": 4.79}, "the_electrodes": {"crystal": "NiAs-type MoN", "face": "Mo-ended MoN(0001)", "r²SCAN+rVV10_bulk_a_b_c_A": [2.852, 2.852, 5.681], "principal_strains_to_fit_the_film_percent": [-6.1, -6.4], "atomic_planes": 9, "atoms_in_its_first_plane": {"Mo": 9}}, "on_switching": {"about": "The downward state is the upward one inverted. Each polarity has its own lowest interfaces, so these include any change in their bonding or registry, which a real electrode may not follow. The effective screening length is ε₀ times the barrier's change over the displacement field's, and is negative where that bonding outweighs the imperfect screening.", "either_electrode": {"electron_barrier_with_the_polarisation_pointing_away_less_towards_it_eV": {"r²SCAN+rVV10": -0.18, "PBEsol": -0.18, "LDA": -0.17, "RPBE": -0.19, "TASK": -0.19, "the_methods_agree_in_sign": "yes", "PBEsol_on_a_finer_k-mesh": -0.19}, "r²SCAN+rVV10_effective_screening_length_A": -0.006}}, "polarised_upwards": {"outcome": "It stays polar, with 101% of the bulk's polarisation across its middle.", "between_the_outermost_cation_planes_A": 17.24, "barriers_at_the_bottom_and_top_eV": {"HSE06's edges on r²SCAN+rVV10's line-up": {"for_electrons": [2.49, 2.67], "for_holes": [3.38, 3.2]}, "r²SCAN+rVV10": {"for_electrons": [2.37, 2.55], "for_holes": [2.74, 2.55]}, "PBEsol": {"for_electrons": [1.97, 2.15], "for_holes": [2.45, 2.27]}, "LDA": {"for_electrons": [2.05, 2.22], "for_holes": [2.47, 2.3]}, "RPBE": {"for_electrons": [2.02, 2.22], "for_holes": [2.51, 2.31]}, "TASK": {"for_electrons": [3.06, 3.25], "for_holes": [3.07, 2.88]}, "PBEsol_on_a_finer_k-mesh": {"for_electrons": [1.97, 2.16], "for_holes": [2.45, 2.26]}}, "upward_field_in_the_film_MV_per_cm": {"r²SCAN+rVV10": 1.1, "PBEsol": 1.0, "LDA": 1.0, "RPBE": 1.1, "TASK": 1.1}, "r²SCAN+rVV10_in_the_middle": {"upward_polarisation_of_its_structure_at_no_field_uC_per_cm2": 139.3, "upward_displacement_field_uC_per_cm2": 139.8, "strain_across_the_film_percent": 0.2}, "r²SCAN+rVV10_cation_planes_from_the_bottom": {"height_A": [0.0, 2.41, 4.82, 7.24, 9.65, 12.08, 14.5, 17.24], "cations'_offset_above_their_layer's_anions_A": [0.61, 0.56, 0.56, 0.56, 0.56, 0.57, 0.56, 0.53], "that_offset_in_the_bulk_A": [0.56, 0.56, 0.56, 0.56, 0.56, 0.56, 0.56, 0.56], "states_at_the_Fermi_level_per_eV_and_cation": [0.014, 0.0014, 0.00015, 2.1e-05, 3.8e-05, 0.00033, 0.0037, 0.027], "cations'_mean_Bader_charge_e": [2.36, 2.36, 2.36, 2.36, 2.36, 2.36, 2.36, 1.95]}, "r²SCAN+rVV10_interfaces": {"bottom": {"outermost_cations_to_the_electrode's_first_plane_A": 2.65, "that_plane's_buckling_A": 0.09, "outermost_non-metals'_heights_beyond_those_cations_A": {"N": [0.35, 0.45, 0.47, 0.61, 0.65, 0.73, 1.03]}, "contacts_from_the_film_to_the_electrode": [{"pair": "N–Mo", "per_nm2": 23.3, "shortest_and_mean_A": [2.17, 2.35]}, {"pair": "Al–Mo", "per_nm2": 23.3, "shortest_and_mean_A": [2.7, 2.98]}], "this_face_has_reacted": "The electrode took 1 of the film's N in each cell, against 7 of its cations in a plane.", "Bader_charge_of_the_electrode's_nearer_half_e_per_nm2": 4.26, "outermost_non-metals'_mean_Bader_charges_e": {"N": -2.15}, "search": "PET-MAD relaxed 192 structures, and DFT tried 4. In J/m² over the chosen one they had 0.00, 0.12, 0.12, 0.09 in r²SCAN+rVV10, roughly, and 0.00, 0.19, 0.23, 0.30 on PET-MAD."}, "top": {"outermost_cations_to_the_electrode's_first_plane_A": 2.58, "that_plane's_buckling_A": 0.21, "outermost_non-metals'_heights_beyond_those_cations_A": {"N": [-0.87, -0.87, -0.8, -0.78, -0.74, -0.72, 1.06]}, "contacts_from_the_film_to_the_electrode": [{"pair": "N–Mo", "per_nm2": 5.4, "shortest_and_mean_A": [2.13, 2.15]}, {"pair": "Al–Mo", "per_nm2": 23.3, "shortest_and_mean_A": [2.7, 2.88]}], "the_film_is_reconstructed_here": "Its last bilayer has flipped over, with N outside its cations.", "Bader_charge_of_the_electrode's_nearer_half_e_per_nm2": -2.22, "outermost_non-metals'_mean_Bader_charges_e": {"N": -2.32}, "search": "PET-MAD relaxed 192 structures, and DFT tried 4. In J/m² over the chosen one they had 0.11, 0.00, 0.12, 0.16 in r²SCAN+rVV10, roughly, and -0.05, 0.00, 0.08, 0.09 on PET-MAD."}}, "r²SCAN+rVV10_structure": {"formula": "N92B8Al48Mo45", "cell_A": [[8.015, 0.0, 0.0], [-4.021, 6.956, 0.0], [2.546, -1.033, 34.362]], "only_these_atoms_are_printed": "those from 0.7 Å inside the outermost cations' planes to 3.7 Å outside", "atoms_x_y_z_A": "Mo 4.49 5.50 -2.70; Mo 5.96 3.25 -2.70; Mo 1.91 5.55 -2.67; Mo 1.82 0.75 -2.66; Mo -0.73 5.44 -2.64; Mo 0.68 3.15 -2.64; Mo 4.48 0.85 -2.63; Mo 3.29 3.16 -2.62; Mo 7.18 0.95 -2.61; N 3.24 4.89 -1.03; N 0.47 6.23 -0.73; N -1.78 4.28 -0.65; N 4.04 2.15 -0.61; N 1.50 0.30 -0.47; N 1.06 3.21 -0.45; N 7.08 0.99 -0.35; Al 4.50 3.90 -0.11; Al 1.64 4.87 -0.07; Al -0.66 2.87 -0.06; Al 5.26 0.85 -0.01; Al 2.26 1.91 0.00; Al -1.30 5.97 0.01; B 0.23 0.37 0.26; B 2.50 0.46 16.98; Al 1.13 3.18 17.19; Al 0.58 6.27 17.20; Al -1.77 4.40 17.22; Al 4.05 2.30 17.23; Al 3.27 5.22 17.39; Al 6.70 1.45 17.45; N 3.13 0.61 18.30; Mo 3.11 6.76 19.66; Mo 1.74 4.43 19.77; Mo 4.47 4.44 19.79; Mo 3.12 2.11 19.83; Mo -2.20 6.82 19.83; Mo -0.92 4.44 19.85; Mo 0.38 6.79 19.86; Mo 0.42 2.16 19.86; Mo 5.78 2.16 19.88"}}, "notes_on_the_results": {"doubts": ["In this stack, the bottom face reacted in the search and isn't abrupt, as the electrode took 1 of the film's N in each cell, against 7 of its cations in a plane."]}, "run_times": ["r²SCAN+rVV10 relaxation of the film's bulk crystal in VASP (28 atoms): 6,604 s on 32 vCPUs (AMD EPYC).", "r²SCAN+rVV10, PBEsol, LDA, RPBE, TASK band edges of the film's bulk crystal in VASP (28 atoms): 261 s on 32 vCPUs (Intel Xeon).", "HSE06 band edges of the film's bulk crystal in VASP (28 atoms): 4,354 s on 32 vCPUs (AMD EPYC).", "r²SCAN+rVV10 Berry phases and PBEsol optical permittivity of the film's bulk crystal in VASP (28 atoms): 1,156 s on 32 vCPUs (AMD EPYC).", "r²SCAN+rVV10 relaxation of an electrode's bulk crystal in VASP (4 atoms): 337 s on 16 vCPUs (Intel Xeon).", "search for an interface's structure with the learned potential PET-MAD, 2 runs (137 atoms): 763 to 938 s each on 32 vCPUs (AMD EPYC).", "first relaxation of a capacitor with the learned potential PET-MAD, 8 runs (165 to 193 atoms): 19 to 48 s each on 8 vCPUs (AMD EPYC).", "r²SCAN+rVV10 relaxation of a capacitor in VASP, with steps from PET-MAD, 8 runs (165 to 193 atoms): 2,019 to 3,630 s each on 32 vCPUs (AMD EPYC, Intel Xeon).", "r²SCAN+rVV10 single point of a capacitor in VASP, with Bader charges by critic2 (193 atoms): 1,262 s on 32 vCPUs (Intel Xeon).", "PBEsol, LDA, RPBE single points of a capacitor in VASP (193 atoms): 955 s on 32 vCPUs (AMD EPYC).", "PBEsol single point of a capacitor in VASP (193 atoms): 1,064 s on 32 vCPUs (AMD EPYC).", "r²SCAN+rVV10 single point of a capacitor with spin in VASP (193 atoms): 3,404 s on 32 vCPUs (AMD EPYC).", "TASK single point of a capacitor in VASP (193 atoms): 1,413 s on 32 vCPUs (Intel Xeon).", "r²SCAN+rVV10 band edges and Berry phase of a crystal that repeats the film's middle in VASP (28 atoms): 193 s on 32 vCPUs (AMD EPYC)."]}